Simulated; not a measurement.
{"formula": "Hf3Ru4Ge", "space_group": "Pmmm", "property": "Bader charges", "method": {"name": "r²SCAN, with Bader's analysis of the density", "program": "our DFT code", "known_error": "In our tests on over 100 crystals, our DFT code's and VASP's mean charges of an element differed by 0.01 e in the median, and by about 0.3 e at most, in perchlorates, where our DFT code's match a calculation with all the electrons."}, "notes": ["Sites are numbered by element in the order of the structure's list, and are given only where an element's atoms differ by 0.05 e or more.", "A Bader charge is not an oxidation state: in a salt it's usually smaller, and in an alloy it also counts how the atoms share the space.", "Our own script averages the atoms' charges, and gives any maximum of the density on a bond between two like atoms of a non-metal or metalloid to those atoms.", "Electrons between the atoms, as in an electride, count as an atom's unless the density has a maximum there.", "The values leave out spin–orbit coupling."], "values": {"mean_charges_e": {"Hf": 1.62, "Ru": -1.22, "Ge": 0.01}, "charges_of_unlike_sites_e": {"Ru1": -1.53, "Ru2": -0.9, "Ru3": -1.22}, "mean_basin_volumes_Å3": {"Hf": 12.3, "Ru": 19.1, "Ge": 14.6}}, "structure": {"cell": {"a": 3.222, "b": 4.462, "c": 8.917}, "sites": [["Hf", "1a", 0, 0, 0], ["Hf", "2r", 0, 0.5, 0.2598], ["Ru", "1f", 0.5, 0.5, 0], ["Ru", "1h", 0.5, 0.5, 0.5], ["Ru", "2s", 0.5, 0, 0.2592], ["Ge", "1c", 0, 0, 0.5]], "relaxed_in": "r²SCAN", "starting_structure": "a calculated one from the Alexandria database"}, "ground_state": {"method": "r²SCAN", "program": "our DFT code", "energy_above_hull_meV_per_atom": 51, "magnetic_order": "none"}, "run_times": {"this_property": ["Our DFT code, r²SCAN single point with Bader charges (8 atoms, 640 k-points): 28 s on 4 vCPUs (AMD EPYC)."]}}